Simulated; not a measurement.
{"formula": "V3Ga", "space_group": "Pm-3n", "property": "relaxed structure and ground state", "method": {"name": "r²SCAN", "program": "dft", "in_general": "The crystal is relaxed with density functional theory in a plane-wave PAW code, using r²SCAN, a meta-GGA functional, with spin. DFT starts from a learned potential's guess (PET-MAD or PET-OMat) where that lies near the starting structure, and from the starting structure too where the guess goes far. A few collinear magnetic orders are tried wherever a moment survives, and the relaxation keeps the starting symmetry unless such an order lowers it. All this is at 0 K, for perfectly ordered crystals, without zero-point energy, spin–orbit coupling, a Hubbard U or long-range dispersion forces.", "caveats": ["In our tests r²SCAN made most magnetic metals' net moments too large, a few by over half. A weak moment can be several times too large, and even a large one may not be real."]}, "notes": ["In our tests r²SCAN made most magnetic metals' net moments too large, a few by over half. A weak moment can be several times too large, and even a large one may not be real."], "values": {"volume_Å3_per_atom": 13.96, "density_g_per_cm3": 6.62, "formation_energy_eV_per_atom": -0.248, "cohesive_energy_eV_per_atom": 4.46, "band_gap_eV": 0.0, "magnetic_order": "antiferromagnetic", "net_spin_moment_μB_per_formula_unit": 0.0, "largest_atomic_spin_moment_μB": 1.19}, "structure": {"cell": {"a": 4.815}, "sites": [["V", "6c", 0.25, 0, 0.5], ["Ga", "2a", 0, 0, 0]], "relaxed_in": "r²SCAN", "starting_structure": "a calculated one from the Materials Project", "before_relaxation": {"space_group": "Pm-3n", "cell": {"a": 4.764}, "sites": [["V", "6c", 0.25, 0, 0.5], ["Ga", "2a", 0, 0, 0]]}}, "notes_on_the_results": {"notes": ["Relaxed V₃Ga: space group Pm-3n, 8 atoms in the primitive cell, 13.96 Å³ per atom, 6.62 g/cm³", "Neighbours: V has 10 V (2 at 2.41 and 8 at 2.95 Å) and 4 Ga at 2.69 Å. Ga has 12 V at 2.69 Å [icosahedron].", "Formation energy: −0.248 eV per atom, from bcc V (space group Im-3m) and α-Ga (space group Cmce).", "Magnetism: antiferromagnetic, with no net moment. Spins are opposed in all of the V–V pairs at 2.41 Å and in half at 2.95 Å. The spins form alternating (111) layers, 1.4 Å apart. The moments within atomic spheres, whose radii are about 0.4 of each atom's shortest bond and so grow with it, are V ±1.19 μB.", "This is the lowest state found from 13 collinear starts. On the structure relaxed from parallel spins, rougher runs with fewer k-points give the states these energies in meV per V, by the share of V–V pairs that are opposed: 2/3 at 2.38 Å, 2/3 at 2.91 Å and 2/3 at 4.76 Å (0.6 to 1.0 μB on V), −10.3; all at 2.38 Å and 2/3 at 4.76 Å (1.0 μB on only 1/3 of the V), −4.8; this order (all at 2.38 Å, half at 2.91 Å and none at 4.76 Å), −0.1; parallel (0.4 μB on V), 0. With each relaxed and with the full k-points, this state lies 24 meV per V below parallel spins. The order that is lowest in the list ends 11.4 meV per V above this one. The list leaves out further states, from +7.7 up.", "This order strains the crystal by up to 0.8% and shifts atoms by up to 0.05 Å, which is averaged out in the structure above.", "Band gap (r²SCAN): none, so it is a metal. The density of states at the Fermi level, averaged over about 0.1 eV, is 0.85 per eV per atom."]}, "run_times": {"this_calculation": ["r²SCAN single point, 9 runs (8 atoms): from 6 s (5×5×5 k-mesh, spin-polarised) to 15 s (500 k-points, spin-polarised, light settings) on 4 vCPUs (AMD EPYC), summing to 87 s.", "r²SCAN single point, 6 runs (spin-polarised): from 7 s (16 atoms, 6×6×6 k-mesh, light settings) to 14 s (16 atoms, 250 k-points, light settings) on 16 vCPUs (AMD EPYC), summing to 65 s.", "r²SCAN relaxation, 3 runs (8 atoms, 500 k-points, spin-polarised): from 7 s (4 steps) to 21 s (8 steps) on 16 vCPUs (AMD EPYC), summing to 35 s.", "r²SCAN single point, 3 runs (8 atoms, 500 k-points, spin-polarised, light settings): 38 s to 2.0 min each on 4 vCPUs (AMD EPYC), summing to 3.7 min.", "r²SCAN single point, 2 runs (spin-polarised): 78 s (8 atoms, 500 k-points, light settings) and 1.8 min (16 atoms, 432 k-points) on 16 vCPUs (AMD EPYC).", "r²SCAN relaxation (16 atoms, 180 k-points, spin-polarised, 6 steps): 3.6 min on 16 vCPUs (AMD EPYC).", "r²SCAN single point with band energies (8 atoms, 864 k-points, bands at 213 k-points, spin-polarised): 24 s on 16 vCPUs (AMD EPYC).", "Together these used 2.7 vCPU-hours."]}}